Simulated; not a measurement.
{"formula": "LaYO2(O2)", "space_group": "Cm", "property": "dielectric response", "method": {"name": "r²SCAN perturbation theory, at 0 K", "program": "dft", "known_error": "In our tests against measurements, in r²SCAN, electronic permittivities of main-group and closed-shell compounds were typically 4% too high (65 crystals), and static ones under 20 were 4% off (85, mostly measured at room temperature)."}, "notes": ["The indices and the reflectance, at normal incidence, hold well below the gap and above the vibrations, and the polarisability is by Clausius and Mossotti's relation. A single permittivity is a mean over directions, and the single index and the reflectance follow from the mean electronic permittivity. The principal indices are listed lowest first, and the birefringence is their spread.", "Tensors have x along a and y in the plane of a and b, and a Born tensor is that of the atom at its site's listed position, with a row for each direction of the field. An element's sites are numbered in the structure's order.", "The listed frequencies are harmonic, at Γ and transverse, with each degenerate set given once. Stability away from Γ wasn't calculated.", "The static permittivity is for a cell that keeps its shape, so it leaves out any part from a piezoelectric strain.", "The remaining notes are on the crystal's structure and ground state.", "The gap in r²SCAN is typically 20 to 30% too narrow, by our tests."], "values": {"static_permittivity": 14.3, "electronic_permittivity": 4.04, "ionic_permittivity": 10.2, "refractive_index": 2.01, "principal_refractive_indices": [1.97, 1.978, 2.077], "birefringence": 0.107, "reflectance_below_the_gap": 0.112, "electronic_polarisability_Å3_per_formula_unit": 10.2, "static_permittivity_tensor": [[15.2, 0, 0.5], [0, 13.8, 0], [0.5, 0, 13.8]], "electronic_permittivity_tensor": [[4.18, 0, -0.19], [0, 3.88, 0], [-0.19, 0, 4.05]], "born_charges_e": [{"site": "La", "mean": 4.1, "tensor": [[4.09, 0, 0.09], [0, 4.12, 0], [0.2, 0, 4.09]]}, {"site": "Y", "mean": 3.76, "tensor": [[3.77, 0, 0.21], [0, 3.79, 0], [0.21, 0, 3.71]]}, {"site": "O1", "mean": -2.46, "tensor": [[-2.55, 0, 0.11], [0, -2.45, 0], [0.07, 0, -2.38]]}, {"site": "O2", "mean": -2.64, "tensor": [[-2.72, 0, 0.09], [0, -2.86, 0], [0.03, 0, -2.33]]}, {"site": "O3", "mean": -1.52, "tensor": [[-1.62, 0, 0], [0, -1.27, 0], [-0.07, 0, -1.68]]}, {"site": "O4", "mean": -1.24, "tensor": [[-0.98, 0, -0.49], [0, -1.33, 0], [-0.44, 0, -1.41]]}], "infrared_active_frequencies_cm-1": [118, 119, 209, 222, 228, 277, 315, 318, 369, 370, 404, 414, 429, 449, 853], "permittivity_that_each_adds": [0.01, 0.0, 2.36, 0.97, 2.1, 2.32, 0.25, 0.0, 1.07, 0.91, 0.01, 0.05, 0.02, 0.16, 0.01], "other_optical_frequencies_cm-1": [], "highest_polar_longitudinal_frequency_cm-1": 856}, "structure": {"cell": {"a": 6.66, "b": 3.981, "c": 6.462, "beta": 98.01}, "sites": [["La", "2a", 0, 0, 0], ["Y", "2a", 0.398, 0, 0.4614], ["O", "2a", 0.0522, 0, 0.387], ["O", "2a", 0.3546, 0, 0.1062], ["O", "2a", 0.624, 0, 0.7869], ["O", "2a", 0.7826, 0, 0.6462]], "relaxed_in": "r²SCAN", "starting_structure": "a calculated one from the Alexandria database"}, "ground_state": {"method": "r²SCAN", "program": "dft", "energy_above_hull_meV_per_atom": 28, "magnetic_order": "none"}, "notes_on_the_results": {"notes": ["Of the 10.2 that the ions add to the mean permittivity, 2.36 comes from the vibration at 209 cm⁻¹ (kinetic energy 80% O and 11% La), 2.32 from that at 277 cm⁻¹ (62% O and 38% Y) and 2.10 from that at 228 cm⁻¹ (85% O). The polar vibrations' mean frequency, weighted by what each adds and taken over inverse squares, is 251 cm⁻¹.", "The lowest optical vibration's kinetic energy is 56% Y and 41% La, and the highest one's 100% O."]}, "run_times": {"this_property": ["r²SCAN DFPT Γ-point phonons, permittivity and Born charges with their ground state (6 atoms, 108 k-points, further k-points of its own for the field's response): 40 s on 4 vCPUs (Intel Xeon Platinum 8259CL)."]}}